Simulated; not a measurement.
{"formula": "SrCr2F6", "space_group": "C2/m", "property": "band gap and magnetic moments under pressure", "method": {"name": "r²SCAN+U (U = 1 eV on Cr), from cells of slightly less and more volume with the shape and atoms relaxed, at 0 K", "program": "dft", "known_error": "In our tests of r²SCAN on nine mostly stiff crystals without moments, the gap's dE/d ln V was on average 1.0 eV from the measured one and its dE/dP 7 meV per GPa, though a soft crystal's error per GPa can be many times that, and those tests say nothing of a magnet's slopes."}, "notes": ["The remaining notes are on the crystal's structure and ground state.", "In our tests on five chlorides and bromides, the gap in r²SCAN with a U was up to 1.5 eV too narrow. We have tested no fluoride, whose gap may be several eV too narrow.", "r²SCAN+U can choose the wrong magnetic order, or give one to a crystal that really has none."], "caution": "Some of these results are doubtful; see the notes after them.", "values": {"gap_slope_with_pressure_meV_per_GPa": null, "gap_slope_with_log_volume_eV": null, "least_direct_gap_slope_with_log_volume_eV": 1.59, "log_moment_slope_with_log_volume": 0.04, "hydrostatic_bulk_modulus_GPa": 53.2}, "structure": {"cell": {"a": 5.936, "b": 9.096, "c": 5.14, "beta": 94.42}, "sites": [["Sr", "2a", 0, 0, 0], ["Cr", "4h", 0, 0.3325, 0.5], ["F", "4i", 0.3561, 0, 0.2876], ["F", "8j", 0.1556, 0.1824, 0.7218]], "relaxed_in": "r²SCAN+U (U = 1 eV on Cr)", "starting_structure": "a calculated one from the Alexandria database"}, "ground_state": {"method": "r²SCAN+U", "program": "dft", "energy_above_hull_meV_per_atom": 71, "band_gap_eV": 2.49, "magnetic_order": "antiferromagnetic"}, "notes_on_the_results": {"notes": ["With 2% less and more volume (steps of 0.02 in ln V), and the shape and atoms relaxed, in the same magnetic order, the pressure changes by +1.11 and −1.01 GPa, which is a bulk modulus of 53.2 GPa. Each 1% of volume changes a by 0.27%, b by 0.09% and c by 0.65%, and the angles too.", "The r²SCAN+U gap changes by −40 meV when squeezed and by +32 meV when stretched. Those make no single slope, as the top of the valence bands moves to another k-point when squeezed. The squeezed side alone gives a dE/d ln V of 2.02 eV and the stretched side 1.62, and neither counts as a result.", "The least direct gap changes by −32 meV when squeezed and by +31 meV when stretched, so its dE/d ln V is 1.59 eV and its dE/dP is −29.8 meV per GPa.", "The integral of the spin density's size, which is 0.90 μB per atom, changes by −0.08% when squeezed and by +0.08% when stretched, so d ln m/d ln V is 0.04.", "The remaining notes are on the crystal's structure and ground state.", "The lowest calculated mixture of competing phases rests on the fitted energy of Cr, with which that metal's compounds are usually off by 0.1 eV for each of its atoms, and seldom by over 0.3. Alloys and other metal-rich compounds of Cr are left out in r²SCAN+U, and one of them might lower the mixture."]}, "run_times": {"this_property": ["r²SCAN+U relaxation in a fixed cell, 9 runs (18 atoms, 144 k-points, spin-polarised): from 22 s (2 steps) to 42 s (4 steps) on 16 vCPUs (AMD EPYC), summing to 4.6 min.", "r²SCAN+U single point with band energies, 3 runs (18 atoms, 144 k-points, bands at 48 k-points, spin-polarised): 21 to 24 s each on 16 vCPUs (AMD EPYC), summing to 67 s.", "Together these used 91 vCPU-minutes."]}}